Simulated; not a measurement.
{"material": "amorphous SiO₂/largely crystalline HfO₂ with an oxide layer of La, at 10.9×10¹⁴ cations/cm²", "family": "thinner and thicker dipole layers between amorphous silica and largely crystalline hafnia", "design": {"dopant": "La", "codopant": null, "share": 50, "cations": 12}, "added_cations_1e14_per_cm2": {"La": 10.88}, "method": "Learned potentials made this structure. NEP89 quenched the two films, and PET-MAD relaxed them, and then, with every mass set to 25 u, melted the middle of the stack at 5000 K, held it at 3200 K for 4.5 ps, cooled it to 1400 K in 9 ps and then to 100 K, and relaxed it. r²SCAN at 500 eV (PAW, Γ point, dipole correction) then relaxed it for up to 12 steps, towards 0.12 eV/Å. Atoms tagged 0 stayed where the potentials put them, and those tagged 2 moved as one body. The undoped stacks' and crystalline oxides' values were calculated beforehand in the DFT code, with the same PAW files. A threshold shift is the vacuum step of a blank, which is the same stack with a layer of HfO₂, less this stack's. The blank's layer has as many cations as this one. What HSE06 adds to the blank is taken from a blank with eight. No cell was tested for whether bonds still join the silica to the hafnia.", "check_against_measurements": "At this dose the method failed its check. With La, Al and Y, mean shifts from the blank were 0.37 V off, where predicting no shift gives 0.29, though the three came out in the measured order. From the stack with no layer, which wasn't the check's zero, they were 0.20 V off. The measured values were interpolated or scaled from other doses, and the other elements and quantities are unchecked at this one. Measured with La alone, in other stacks: −55 mV for each 10¹⁴/cm² (Suarez-Segovia et al., IEEE Electron Device Letters), and −0.35 V from a cap of unknown dose (Sato et al., VLSI Symposium 2008).", "limits": "There is no silicon channel, gate metal or fixed charge, and the layer was put at the interface by hand. The potentials have no explicit long-range electrostatics. PET-MAD's energies favour large dipoles more than r²SCAN's do, so it probably exaggerates differences between layers. The slab's free faces can set its gap. The melt's height is fixed by an assumed volume for each oxide, which the added thickness mostly repeats.", "note": "This is one small glass. Its step scatters from glass to glass by 0.6 to 1.2 V, depending on the layer, so only the mean of many is a prediction. A state's shares are as the DFT code divides it among the atoms, and another division would give other shares.", "zero_of_the_shifts": "The blank only adds HfO₂ to HfO₂, which should shift nothing, yet its vacuum step lies 0.41 ± 0.05 V from that of the stack with no layer, for an unknown cause. So the zero of these shifts is unsure by about that much, and those from the blank were mostly more negative than the measured ones.", "threshold_shift_of_all_cells_V": {"mean": -0.911, "standard_error": 0.063, "cells": 128, "mean_from_the_stack_with_no_layer": -0.501}, "r2SCAN": {"vacuum_step_hafnia_less_silica_eV": -0.528, "slab_gap_eV": 3.751, "highest_filled_state_shares": {"O": 0.96, "Si": 0.0, "Hf": 0.03, "La": 0.01}, "lowest_empty_state_shares": {"O": 0.38, "Si": 0.01, "Hf": 0.05, "La": 0.56}, "threshold_shift_V": -1.022, "largest_force_left_eV_per_angstrom": 0.105, "dopants": {"La": {"effective_coordination_number": 5.79, "oxygen_bond_angstrom": 2.456, "share_of_its_oxygens_on_Si": 0.41, "share_of_its_oxygens_on_Hf": 0.55}}, "Si_O_Si_bridges": 41, "oxygens_on_one_Si": 14, "O_O_bonds": 0}, "structure_from_the_learned_potentials": {"cell_angstrom": [10.5, 10.5, 31.0], "elements": "O Si O Si O O O Si O O Si Si O O Si Si O Si O Si O O O O O O Si O O Si Si O Si O O O O O O O O O Si O Si Si Si Si O O O O O O O O Si Si O O O O Si Si O O Si O O O O Si O O Hf O Hf O O O O O O O Hf Hf O Hf O O O O O O O O O O O Hf O Hf O O O Hf Hf O Hf O Hf O O O O Hf O O O O O Hf Hf Hf O Hf O Hf O O O O O Hf Hf O Hf Hf Hf O Hf O Hf O O La La La La O O O O La La La O O O La La O O O O La La O O O O La O O", "tags": "100110101110011100010110001110011100100000011001011110001000101100111110121121111111111222122111222222212111222122212121222111112221211222211122111111111111111111111111111111", "positions_angstrom": [[9.558, 7.788, 14.694], [8.084, 5.656, 6.622], [2.458, 1.23, 7.818], [1.188, 0.311, 16.113], [4.077, 6.369, 10.008], [4.621, 7.228, 5.527], [2.493, 2.885, 9.932], [8.967, 0.831, 7.206], [5.937, 8.04, 10.453], [8.581, 7.408, 10.495], [2.011, 1.89, 11.196], [7.81, 8.662, 6.824], [7.625, 8.585, 8.457], [10.049, 9.564, 11.036], [8.219, 7.524, 13.881], [6.575, 9.178, 9.523], [8.011, 5.58, 8.251], [2.859, 3.557, 5.789], [8.404, 7.239, 6.295], [7.633, 2.554, 13.517], [5.014, 1.647, 7.265], [8.269, 8.752, 12.759], [0.131, 5.604, 12.78], [6.356, 9.006, 6.192], [0.539, 3.223, 7.987], [4.599, 8.04, 7.991], [5.733, 1.947, 11.33], [8.951, 4.959, 10.746], [4.275, 10.096, 13.876], [5.016, 5.669, 5.941], [3.93, 6.607, 8.417], [0.941, 1.005, 10.368], [1.255, 7.364, 9.336], [1.692, 2.884, 12.407], [9.648, 1.973, 6.258], [4.716, 5.544, 7.519], [1.455, 9.74, 14.916], [10.43, 6.488, 8.975], [6.643, 5.344, 5.857], [5.637, 10.237, 8.78], [2.336, 6.854, 8.175], [2.965, 3.714, 7.401], [6.07, 1.26, 8.412], [5.344, 0.362, 11.556], [4.632, 7.413, 11.149], [10.417, 3.417, 6.468], [4.815, 8.59, 6.461], [4.09, 10.151, 12.272], [9.85, 0.458, 8.501], [2.851, 0.685, 11.964], [6.922, 7.734, 14.814], [2.204, 10.264, 17.336], [1.601, 7.093, 10.888], [3.967, 4.629, 5.194], [7.546, 1.38, 7.765], [0.984, 8.976, 9.066], [8.594, 8.873, 11.184], [3.644, 0.997, 6.676], [3.87, 9.921, 6.246], [9.304, 4.615, 6.237], [7.195, 2.088, 12.041], [1.226, 3.705, 5.486], [8.958, 6.099, 9.548], [9.172, 5.104, 12.377], [8.76, 9.914, 6.419], [3.258, 1.998, 5.43], [0.214, 10.257, 9.671], [7.601, 9.942, 10.518], [5.938, 2.176, 9.732], [8.033, 6.152, 13.01], [8.745, 3.765, 13.236], [2.073, 2.758, 8.353], [7.21, 2.287, 19.995], [3.307, 9.021, 23.984], [8.497, 3.944, 19.376], [8.643, 7.737, 22.02], [1.555, 7.907, 24.269], [6.092, 10.394, 20.209], [1.835, 7.351, 17.426], [3.129, 2.208, 19.961], [7.998, 9.017, 17.464], [6.446, 4.302, 18.403], [5.055, 8.012, 22.026], [7.298, 4.841, 15.866], [2.996, 0.954, 21.61], [3.267, 6.578, 21.698], [6.5, 7.343, 19.758], [10.305, 10.494, 25.372], [8.554, 4.091, 25.798], [5.053, 4.091, 25.806], [0.563, 4.929, 16.473], [8.557, 1.285, 25.747], [1.557, 9.345, 25.796], [5.097, 5.545, 21.712], [0.587, 7.36, 19.778], [0.25, 9.71, 19.5], [10.304, 9.021, 23.983], [8.554, 9.343, 25.798], [5.054, 6.534, 25.749], [3.306, 5.241, 25.374], [10.302, 1.244, 23.788], [3.307, 10.49, 25.375], [1.552, 6.535, 25.741], [10.344, 4.712, 19.94], [1.551, 1.287, 25.745], [10.21, 1.295, 21.696], [0.391, 5.906, 18.322], [3.346, 7.474, 19.89], [6.805, 10.492, 25.374], [3.307, 3.771, 23.983], [8.553, 2.656, 24.272], [8.54, 2.355, 22.225], [6.801, 3.772, 23.985], [3.307, 1.244, 23.792], [5.055, 9.342, 25.802], [1.49, 3.572, 20.214], [6.8, 6.495, 23.792], [10.257, 2.209, 19.906], [6.802, 9.023, 23.982], [1.189, 10.358, 21.837], [10.304, 6.493, 23.788], [8.554, 7.907, 24.272], [6.803, 5.24, 25.376], [1.966, 8.731, 18.896], [7.52, 4.9, 20.866], [10.433, 8.604, 21.294], [1.576, 7.737, 22.169], [5.048, 8.699, 19.984], [1.558, 4.093, 25.798], [3.306, 6.494, 23.791], [5.058, 1.285, 25.751], [5.038, 1.967, 21.984], [8.556, 6.532, 25.742], [6.613, 3.154, 16.736], [6.914, 6.599, 21.608], [10.306, 3.769, 23.983], [5.055, 7.904, 24.273], [1.556, 2.655, 24.271], [10.306, 5.241, 25.371], [1.541, 2.409, 22.063], [6.962, 1.12, 21.596], [8.888, 5.688, 18.203], [5.054, 2.654, 24.275], [6.803, 1.246, 23.791], [2.059, 4.581, 18.591], [2.973, 4.975, 16.484], [8.777, 0.364, 18.675], [10.055, 3.111, 15.698], [7.012, 6.767, 17.391], [8.597, 2.827, 17.558], [3.329, 10.072, 20.149], [3.513, 4.382, 14.242], [10.124, 0.495, 16.551], [7.856, 10.053, 15.547], [3.499, 8.425, 15.676], [5.758, 5.432, 14.216], [4.755, 6.451, 12.396], [4.535, 2.939, 16.701], [8.808, 10.404, 21.232], [3.718, 2.159, 14.181], [0.849, 8.162, 13.204], [8.503, 1.569, 14.438], [3.736, 8.722, 11.582], [1.69, 1.824, 15.668], [2.448, 7.051, 14.142], [5.14, 3.838, 20.366], [2.474, 5.158, 12.249], [2.628, 4.803, 21.239], [4.603, 9.049, 17.977], [4.651, 2.888, 12.036], [6.555, 1.048, 16.946], [4.388, 0.875, 18.143], [6.296, 2.923, 14.402], [4.756, 6.437, 16.145]]}, "structure_after_r2SCAN": {"cell_angstrom": [10.5, 10.5, 31.0], "elements": "O Si O Si O O O Si O O Si Si O O Si Si O Si O Si O O O O O O Si O O Si Si O Si O O O O O O O O O Si O Si Si Si Si O O O O O O O O Si Si O O O O Si Si O O Si O O O O Si O O Hf O Hf O O O O O O O Hf Hf O Hf O O O O O O O O O O O Hf O Hf O O O Hf Hf O Hf O Hf O O O O Hf O O O O O Hf Hf Hf O Hf O Hf O O O O O Hf Hf O Hf Hf Hf O Hf O Hf O O La La La La O O O O La La La O O O La La O O O O La La O O O O La O O", "tags": "100110101110011100010110001110011100100000011001011110001000101100111110121121111111111222122111222222212111222122212121222111112221211222211122111111111111111111111111111111", "positions_angstrom": [[9.569, 7.61, 14.646], [8.084, 5.656, 6.622], [2.458, 1.23, 7.818], [1.304, 0.212, 15.937], [4.104, 6.346, 9.997], [4.621, 7.228, 5.527], [2.489, 2.887, 9.928], [8.967, 0.831, 7.206], [5.974, 8.011, 10.42], [8.596, 7.384, 10.481], [2.013, 1.879, 11.187], [7.81, 8.662, 6.824], [7.625, 8.585, 8.457], [10.057, 9.556, 11.02], [8.244, 7.407, 13.805], [6.584, 9.184, 9.524], [8.011, 5.58, 8.251], [2.859, 3.557, 5.789], [8.404, 7.239, 6.295], [7.774, 2.428, 13.341], [5.014, 1.647, 7.265], [8.326, 8.687, 12.74], [0.181, 5.547, 12.663], [6.356, 9.006, 6.192], [0.539, 3.223, 7.987], [4.599, 8.04, 7.991], [5.772, 2.003, 11.266], [8.969, 4.895, 10.672], [4.366, 10.043, 13.776], [5.016, 5.669, 5.941], [3.93, 6.607, 8.417], [0.938, 1.008, 10.362], [1.255, 7.366, 9.33], [1.698, 2.85, 12.409], [9.648, 1.973, 6.258], [4.716, 5.544, 7.519], [1.56, 9.661, 14.725], [10.43, 6.488, 8.975], [6.643, 5.344, 5.857], [5.637, 10.237, 8.78], [2.336, 6.854, 8.175], [2.965, 3.714, 7.401], [6.07, 1.26, 8.412], [5.386, 0.419, 11.508], [4.657, 7.418, 11.113], [10.417, 3.417, 6.468], [4.815, 8.59, 6.461], [4.14, 10.153, 12.184], [9.85, 0.458, 8.501], [2.907, 0.695, 11.905], [6.924, 7.63, 14.688], [2.328, 10.157, 17.135], [1.641, 7.096, 10.861], [3.967, 4.629, 5.194], [7.546, 1.38, 7.765], [0.984, 8.976, 9.066], [8.614, 8.848, 11.165], [3.644, 0.997, 6.676], [3.87, 9.921, 6.246], [9.304, 4.615, 6.237], [7.292, 2.113, 11.842], [1.226, 3.705, 5.486], [8.966, 6.081, 9.534], [9.23, 5.031, 12.288], [8.76, 9.914, 6.419], [3.258, 1.998, 5.43], [0.219, 10.258, 9.667], [7.613, 9.927, 10.528], [5.898, 2.232, 9.667], [8.073, 6.065, 12.893], [8.848, 3.682, 13.138], [2.073, 2.758, 8.353], [7.31, 2.169, 19.754], [3.422, 8.916, 23.729], [8.653, 3.832, 19.186], [8.75, 7.646, 21.782], [1.67, 7.802, 24.015], [6.21, 10.279, 19.954], [1.951, 7.257, 17.21], [3.241, 2.107, 19.726], [8.115, 8.909, 17.247], [6.554, 4.204, 18.206], [5.168, 7.918, 21.784], [7.424, 4.721, 15.668], [3.107, 0.853, 21.368], [3.38, 6.476, 21.456], [6.622, 7.23, 19.524], [10.421, 10.388, 25.118], [8.669, 3.986, 25.544], [5.168, 3.986, 25.551], [0.707, 4.79, 16.297], [8.672, 1.18, 25.492], [1.672, 9.24, 25.541], [5.216, 5.455, 21.456], [0.68, 7.286, 19.545], [0.377, 9.642, 19.285], [10.42, 8.916, 23.728], [8.669, 9.238, 25.543], [5.17, 6.429, 25.494], [3.422, 5.136, 25.12], [10.417, 1.139, 23.533], [3.422, 10.385, 25.12], [1.667, 6.43, 25.486], [10.473, 4.644, 19.756], [1.666, 1.182, 25.49], [10.32, 1.197, 21.448], [0.508, 5.819, 18.117], [3.467, 7.36, 19.645], [6.92, 10.386, 25.12], [3.423, 3.666, 23.729], [8.668, 2.55, 24.018], [8.651, 2.252, 21.969], [6.916, 3.667, 23.73], [3.422, 1.139, 23.538], [5.171, 9.237, 25.547], [1.601, 3.489, 20.011], [6.915, 6.39, 23.538], [10.331, 2.156, 19.673], [6.918, 8.918, 23.728], [1.303, 10.265, 21.611], [10.42, 6.388, 23.533], [8.669, 7.801, 24.017], [6.919, 5.135, 25.122], [2.078, 8.642, 18.684], [7.668, 4.793, 20.654], [10.543, 8.514, 21.073], [1.696, 7.643, 21.916], [5.169, 8.576, 19.753], [1.673, 3.988, 25.543], [3.421, 6.389, 23.536], [5.174, 1.18, 25.496], [5.153, 1.848, 21.735], [8.671, 6.427, 25.487], [6.753, 3.051, 16.571], [7.042, 6.484, 21.366], [10.421, 3.664, 23.728], [5.17, 7.799, 24.019], [1.672, 2.55, 24.016], [10.421, 5.136, 25.117], [1.642, 2.309, 21.819], [7.08, 1.002, 21.348], [9.016, 5.555, 17.994], [5.169, 2.549, 24.02], [6.919, 1.141, 23.536], [2.191, 4.537, 18.438], [3.105, 4.86, 16.358], [8.879, 0.262, 18.449], [10.189, 2.996, 15.491], [7.148, 6.666, 17.183], [8.712, 2.724, 17.343], [3.45, 9.956, 19.932], [3.612, 4.292, 14.133], [10.239, 0.406, 16.354], [7.895, 9.958, 15.347], [3.615, 8.281, 15.497], [5.853, 5.258, 14.036], [4.802, 6.502, 12.385], [4.654, 2.809, 16.512], [8.914, 10.306, 20.992], [3.816, 2.068, 14.12], [0.832, 8.064, 13.135], [8.675, 1.386, 14.152], [3.772, 8.754, 11.458], [1.817, 1.732, 15.526], [2.482, 6.932, 13.966], [5.262, 3.723, 20.138], [2.55, 5.114, 12.205], [2.729, 4.7, 21.058], [4.725, 8.934, 17.743], [4.732, 2.966, 11.994], [6.691, 0.938, 16.773], [4.542, 0.759, 17.961], [6.458, 2.734, 14.276], [4.87, 6.299, 15.956]]}, "run_times": ["melt and quench of 2 cells with the learned potential PET-MAD, 64 runs (174 atoms): 2,395 to 6,739 s each on 4 vCPUs (AMD EPYC, Intel Xeon).", "r²SCAN relaxation, 128 runs (174 atoms): 139 to 1,175 s each on 16 vCPUs (AMD EPYC, Intel Xeon).", "HSE06 single point, 4 runs (174 atoms): 492 to 1,382 s each on 16 vCPUs (AMD EPYC, Intel Xeon)."]}